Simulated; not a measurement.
{"formula": "CsTiP2O7", "space_group": "P2_1/c", "property": "Bader charges", "method": {"name": "r²SCAN+U (U = 1.4 eV on Ti), with Bader's analysis of the density", "program": "our DFT code", "known_error": "In our tests on over 100 crystals, our DFT code's and VASP's mean charges of an element differed by 0.01 e in the median, and by about 0.3 e at most, in perchlorates, where our DFT code's match a calculation with all the electrons."}, "notes": ["Sites are numbered by element in the order of the structure's list, and are given only where an element's atoms differ by 0.05 e or more.", "A Bader charge is not an oxidation state: in a salt it's usually smaller, and in an alloy it also counts how the atoms share the space.", "Our own script averages the atoms' charges, and gives any maximum of the density on a bond between two like atoms of a non-metal or metalloid to those atoms.", "The remaining notes are on the crystal's structure and ground state.", "r²SCAN+U can choose the wrong magnetic order, or give one to a crystal that really has none.", "A U can give moments to a compound with one d electron that really has none, as it does the metal SrVO₃, and VO₂, whose ions really pair."], "caution": "The crystal's structure or ground state is in some doubt; see the notes after the results.", "structure": {"cell": {"a": 7.774, "b": 10.297, "c": 8.375, "beta": 104.73}, "sites": [["Cs", "4e", 0.1976, 0.1982, 0.0455], ["Ti", "4e", 0.2393, 0.6016, 0.2586], ["P", "4e", 0.1316, 0.5955, 0.8311], ["P", "4e", 0.4267, 0.6293, 0.6822], ["O", "4e", 0.0057, 0.0016, 0.7654], ["O", "4e", 0.0912, 0.7337, 0.7685], ["O", "4e", 0.1573, 0.5852, 0.0157], ["O", "4e", 0.3194, 0.5539, 0.797], ["O", "4e", 0.3215, 0.6036, 0.5054], ["O", "4e", 0.3896, 0.0699, 0.7747], ["O", "4e", 0.4357, 0.7276, 0.2277]], "relaxed_in": "r²SCAN+U (U = 1.4 eV on Ti)", "starting_structure": "a measured one from the Crystallography Open Database"}, "values": {"mean_charges_e": {"Cs": 0.91, "Ti": 2.18, "P": 3.88, "O": -1.55}, "charges_of_unlike_sites_e": {"O1": -1.55, "O2": -1.55, "O3": -1.52, "O4": -1.61, "O5": -1.54, "O6": -1.55, "O7": -1.54}, "mean_basin_volumes_Å3": {"Cs": 34.4, "Ti": 8.3, "P": 2.8, "O": 15.9}}, "ground_state": {"method": "r²SCAN+U", "program": "our DFT code", "energy_above_hull_meV_per_atom": 0, "magnetic_order": "ferromagnetic", "kind_of_order_is_decided_in_this_method": false}, "notes_on_the_results": {"notes": ["The remaining notes are on the crystal's structure and ground state.", "The magnetic order is undecided, since the lowest states are too close to rank with confidence.", "The gap depends on the order: in r²SCAN+U and on the same k-points, another state, with opposed spins and no net moment, has a gap that is 0.09 eV wider."]}, "run_times": {"this_property": ["Our DFT code, r²SCAN+U single point with Bader charges (44 atoms, 72 k-points, spin-polarised): 2.1 min on 16 vCPUs (AMD EPYC)."]}}